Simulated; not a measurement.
{"formula": "KYCu2O4", "space_group": "P4/mmm", "property": "lattice thermal conductivity", "of": {"temperature_K": 300}, "method": {"name": "the phonons' Boltzmann equation with three-phonon, four-phonon and isotope scattering but none by spins, and wave-like tunnelling between branches, on forces from r²SCAN", "program": "The DFT code, phono3py 4.13 and FourPhonon 1.3, with our own scripts for the force constants", "known_error": "In our test of r²SCAN near 300 K on 44 crystals that are bonded in three dimensions, it lay typically 13% above single crystals' measured values and 50% above polycrystals', and one in ten was off by a factor of 2. None of those was a metal or a magnet, or held hydrogen."}, "notes": ["The crystal is taken as perfectly ordered, and any mixing of its elements on one kind of site, as in a solid solution, would usually lower the conductivity, and greatly if their masses differ widely.", "The conductivity is a mean over directions, for the perfect lattice as it is at 0 K, whether or not that survives to this temperature.", "The force constants were fitted to the forces in 48 randomly displaced supercells, without the long-range forces of Born charges, for which the crystal's gap in r²SCAN is too narrow.", "The forces are those of the antiferromagnetic state that was calculated, at 0 K. Heat that the spins carry is left out, and so is their scattering of phonons. That scattering would lower the lattice's part, above all where the spins are disordered. In our test at 300 K, MnF₂, MnO and MnTe, and NiO and Fe₂O₃ with a U, came out at 0.7 to 1.4 times their measured conductivities, but Cr₂O₃ at 3.4 times.", "The strongest bonds set the cubic forces' share, which says little of a loosely held atom.", "The carriers' medians are weighted by the heat that each mode carries, and that of the free path needn't be the product of the other two. These medians follow whichever modes still carry the heat, so more scattering can raise them.", "The carriers' speed along a direction is only its part that way, and the figures that name no direction are of the mean.", "Branches are counted from the lowest at each wavevector.", "The phonons' mesh has 1,183 wavevectors, and a listed mode's share of the heat is that of all its equivalent wavevectors together. The modes nearest Γ also stand for the longer waves that the mesh misses, so their shares, and those of the lowest frequencies, depend on the mesh.", "Tunnelling between branches is in the conductivity, and is left out of the shares of the heat and of the medians.", "The heat capacity and the diffusivity too are the vibrations' alone.", "Wavevectors q are in the reciprocal axes of the conventional cell.", "The remaining notes are on the crystal's structure and ground state.", "r²SCAN binds monovalent Cu in oxides too weakly against divalent Cu and the metal, by about 0.1 eV for each Cu atom in our test against measurement. So it makes Cu₂O unstable against CuO and Cu, though the real one is stable.", "r²SCAN can choose the wrong magnetic order, or give one to a crystal that really has none."], "caution": "The crystal's structure or ground state is in some doubt; see the notes after the results.", "structure": {"cell": {"a": 3.846, "c": 7.036}, "sites": [["K", "1a", 0, 0, 0], ["Y", "1b", 0, 0, 0.5], ["Cu", "2h", 0.5, 0.5, 0.2795], ["O", "4i", 0, 0.5, 0.2978]], "relaxed_in": "r²SCAN", "starting_structure": "a calculated one from the Materials Project"}, "values": {"conductivity_W_per_m_K": 9.1, "conductivity_by_axis_W_per_m_K": {"a": 13, "b": 13, "c": 2.3}, "isotopically_pure_conductivity_W_per_m_K": 9.2, "conductivity_in_100_nm_grains_W_per_m_K": 6.2, "conductivity_by_axis_within_one_100_nm_grain_W_per_m_K": {"a": 8.4, "b": 8.4, "c": 1.7}, "frequency_below_which_heat_is_carried_in_100_nm_grains_cm-1": {"50%": 124, "90%": 321}, "percent_of_heat_by_the_lowest_three_branches_in_100_nm_grains": 50, "lattice_thermal_diffusivity_mm2_per_s": 3.4, "isochoric_heat_capacity_MJ_per_m3_K": 2.67, "heat_carriers": {"median_free_path_nm": 20, "median_speed_km_per_s": 3.6, "median_lifetime_ps": 6.2, "percent_of_heat_capacity_that_carries_half_the_heat": 1.4}, "heat_carriers_along_the_best_direction": {"median_speed_km_per_s": 3.4, "median_lifetime_ps": 5.9, "percent_of_heat_capacity_that_carries_half_the_heat": 0.8}, "heat_carriers_along_the_worst_direction": {"median_speed_km_per_s": 1.6, "median_lifetime_ps": 7.5, "percent_of_heat_capacity_that_carries_half_the_heat": 0.45}, "frequency_below_which_heat_is_carried_cm-1": {"50%": 88, "90%": 270}, "percent_of_heat_by_frequency_cm-1": {"0 to 50": 25, "50 to 100": 31, "100 to 150": 15, "150 to 200": 7, "200 to 250": 9, "250 to 300": 4, "300 to 350": 2, "350 to 400": 1, "over 400": 5}, "percent_of_heat_by_branch": {"1": 12, "2": 30, "3": 23, "4": 2, "5": 3, "6": 2, "7 to 24": 28}, "modes_that_carry_the_most_heat": [{"branch": 2, "at": "q = (1/13, 0, 0)", "equivalent_wavevectors": 4, "frequency_cm-1": 32, "speed_km_per_s": 4.8, "lifetime_ps": 180, "percent_of_heat": 11.4}, {"branch": 3, "at": "q = (1/13, 1/13, 0)", "equivalent_wavevectors": 4, "frequency_cm-1": 73, "speed_km_per_s": 7.4, "lifetime_ps": 31, "percent_of_heat": 4.0}, {"branch": 3, "at": "q = (1/13, 1/13, 1/7)", "equivalent_wavevectors": 8, "frequency_cm-1": 75, "speed_km_per_s": 7.0, "lifetime_ps": 19, "percent_of_heat": 3.9}, {"branch": 3, "at": "q = (1/13, 0, 0)", "equivalent_wavevectors": 4, "frequency_cm-1": 48, "speed_km_per_s": 7.1, "lifetime_ps": 22, "percent_of_heat": 3.0}, {"branch": 2, "at": "q = (1/13, 0, 1/7)", "equivalent_wavevectors": 8, "frequency_cm-1": 36, "speed_km_per_s": 4.3, "lifetime_ps": 34, "percent_of_heat": 3.0}, {"branch": 2, "at": "q = (2/13, 0, 0)", "equivalent_wavevectors": 4, "frequency_cm-1": 63, "speed_km_per_s": 4.3, "lifetime_ps": 60, "percent_of_heat": 2.2}, {"branch": 3, "at": "q = (1/13, 0, 1/7)", "equivalent_wavevectors": 8, "frequency_cm-1": 52, "speed_km_per_s": 6.4, "lifetime_ps": 10, "percent_of_heat": 2.0}, {"branch": 2, "at": "q = (2/13, 0, 1/7)", "equivalent_wavevectors": 8, "frequency_cm-1": 65, "speed_km_per_s": 4.2, "lifetime_ps": 29, "percent_of_heat": 1.9}], "heat_capacity_weighted_anharmonic_linewidth_percent_of_frequency": 2.5, "cubic_forces_at_classical_thermal_displacements_percent_of_harmonic": 19, "four_phonon_percent_of_heat_carrying_phonons_scattering": 8, "tunnelling_percent_of_conductivity": 3}, "ground_state": {"method": "r²SCAN", "program": "dft", "energy_above_hull_meV_per_atom": 6, "magnetic_order": "antiferromagnetic"}, "notes_on_the_results": {"notes": ["The conductivity would be 9% higher without four-phonon scattering, and unchanged in the relaxation-time approximation.", "Our own correction for the longest sound waves, which phono3py's mesh samples poorly, gives 12% of the conductivity.", "The grains' walls are taken to scatter every phonon. The conductivity in grains includes 0.28 W/(m K) of tunnelling, which was calculated again with the walls' scattering added to the modes' widths. The values by axis within one grain include tunnelling.", "Tunnelling isn't calculated again for the mean values without four-phonon scattering and with one isotope of each element, but is held at 0.28 W/(m K).", "By the fitted force constants, the lowest optical mode at Γ is 124 cm⁻¹, moving the atoms mostly perpendicular to c, with 75% of its kinetic energy on Cu and 25% on O; and the lowest mode of the waves that double the cell, at Z, is 44 cm⁻¹, moving the atoms mostly perpendicular to c, with 42% of its kinetic energy on Cu, 39% on Y and 19% on O. A mode can be low because its atoms are heavy, so these shares needn't show which atom is held most loosely.", "A separate calculation of its harmonic spectrum, by frozen waves, found no imaginary mode at its own wavevectors.", "The remaining notes are on the crystal's structure and ground state.", "Without a U, the gap in r²SCAN of a compound with moments on an open d shell can be several times too narrow."]}, "run_times": {"this_property": ["Drawing of randomly displaced supercells: 2 s on 4 vCPUs (AMD EPYC).", "r²SCAN single point, 52 runs (spin-polarised): from 26 s (48 atoms, 36 k-points) to 2.6 min (80 atoms, 20 k-points) on 16 vCPUs, summing to 55 min.", "phono3py and FourPhonon, phonon Boltzmann transport with three-phonon scattering and randomly sampled four-phonon processes, after a fit of force constants to given forces (8 atoms, 1,183 three-phonon q-points): 2.2 min on 16 vCPUs (AMD EPYC).", "Together these used 15 vCPU-hours."]}}